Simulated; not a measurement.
{"formula": "NaYGeCl6", "space_group": "P-31c", "property": "orbital make-up of the electronic states", "method": {"name": "r²SCAN+rVV10, with Löwdin's projections of the states", "program": "our DFT code", "known_error": "In our tests on 61 crystals, our DFT code and VASP agreed within 0.05 eV on a centre and 1 point on a share nine times in ten, but another choice of orbitals often changes a share by 10 to 60% of itself, and typically moves a centre by 0.1 eV, or by 0.3 for an early metal's d and 0.7 for a metal's p."}, "notes": ["Our DFT code projects the states on free atoms' orbitals, made orthogonal by Löwdin's method, and our own script averages over energy, so counts and shares are approximate.", "A shell's centre is the mean energy of the middle 80% of its filled states, over all its element's atoms, and its marks are the means around their 10% and 90% points. Its count includes its share of the bonds, so a formally empty shell has one too.", "Energies are from the valence-band top, and states are counted down to −17 eV. A shell may have gaps between its marks, so its centre is a mean and needn't be a level. Weight in a distant band can pull a mark far out, and the centre too.", "The shares of the highest filled and the lowest empty state are means over any states that are degenerate with them. Those within 0.3 eV can differ, since a flatter band nearby can outweigh that state.", "The rest of the states lies in shells that aren't named, such as most elements' outer s, or in no orbital, as between the atoms. Most metals' empty p shells aren't projected on, so their neighbours' counts and shares take in part of that weight.", "The d shell of Y is wide enough to take in part of the neighbours' states, so its weight in the filled states can be too high.", "The remaining notes are on the crystal's structure and ground state.", "The gap of a halide in r²SCAN+rVV10 is typically 25 to 35% too narrow, by our tests."], "structure": {"cell": {"a": 6.764, "c": 11.989}, "sites": [["Na", "2b", 0, 0, 0], ["Y", "2c", "1/3", "2/3", 0.25], ["Ge", "2d", "2/3", "1/3", 0.25], ["Cl", "12i", 0.0025, 0.3502, 0.1274]], "relaxed_in": "r²SCAN+rVV10", "starting_structure": "a calculated one from the Alexandria database"}, "values": {"filled_shells": {"Y 4d": {"electrons_per_atom": 1.6, "centre_eV": null, "lower_mark_eV": null, "upper_mark_eV": -1.5}, "Ge 4s": {"electrons_per_atom": 2.0, "centre_eV": -5.23, "lower_mark_eV": -8.5, "upper_mark_eV": 0.0}, "Ge 4p": {"electrons_per_atom": 1.5, "centre_eV": null, "lower_mark_eV": null, "upper_mark_eV": -2.7}, "Cl 3p": {"electrons_per_atom": 5.5, "centre_eV": -2.25, "lower_mark_eV": -3.5, "upper_mark_eV": -1.1}}, "shares_within_0.3_eV_of_the_valence_band_top_percent": {"Cl 3p": 65, "Ge 4s": 29, "Y 4d": 4, "the rest": 2}, "shares_within_0.3_eV_of_the_conduction_band_bottom_percent": {"Y 4d": 46, "Ge 4p": 33, "Cl 3p": 11, "the rest": 10}, "shares_of_the_highest_filled_state_percent": {"Cl 3p": 67, "Ge 4s": 28, "Y 4d": 3, "the rest": 2}, "shares_of_the_lowest_empty_state_percent": {"Ge 4p": 64, "Cl 3p": 15, "Y 4d": 3, "the rest": 19}}, "ground_state": {"method": "r²SCAN+rVV10", "program": "our DFT code", "energy_above_hull_meV_per_atom": 25, "magnetic_order": "none"}, "notes_on_the_results": {"notes": ["Part of Y 4d lies far down, among the s bands, which pull its lower mark down to −14.4 eV, and can pull its centre too, which comes out at −4.33 eV, so neither is given as a value.", "Part of Ge 4p lies far down, among the s bands, which pull its lower mark down to −14.4 eV, and can pull its centre too, which comes out at −4.83 eV, so neither is given as a value."]}, "run_times": {"this_property": ["Our DFT code, r²SCAN+rVV10 single point with density of states (18 atoms, 75 k-points, 500-point k-mesh for the density of states): 37 s on 16 vCPUs (Intel Xeon)."]}}